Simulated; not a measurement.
{"formula": "Y2Pt6Al", "space_group": "C2/m", "property": "relaxed structure and formation energy", "method": {"name": "r²SCAN", "program": "our DFT code", "known_error": "On alloys and other crystals with few anions or none in our tests, it missed measured formation enthalpies by 0.05 eV per atom and volumes by 1.5% on average. Its competing phases and elements may have used any of our builds. Put on one zero, their energies agreed within 0.13 meV per atom in nine of ten, but about one magnetic run in fifty ended in another state."}, "notes": ["A learned potential took the relaxation's first steps, and DFT finished it. No distortion of lower symmetry was looked for, except any that an order of spins or orbitals brings, so the crystal may be unstable against one.", "The values with spin–orbit coupling rest on a further run, with no atom moved. All the others leave it out. In our tests on six compounds, our DFT code and VASP differed by 0.01 eV per atom on average in the coupling's effect on the formation energy.", "The hull is built from a list of measured and predicted phases of these elements, in the same method. Most of those were relaxed by a learned potential and then loosely by DFT, which in a few left the potential's cell as it was.", "In our tests the cohesive energies of 22 transition metals missed by 0.4 eV per atom on average, and a compound carries its elements' errors in proportion.", "The states at the Fermi level are averaged over about 0.1 eV.", "A label such as Pt1 counts that element's sites, in the structure's order.", "The formation energy is relative to hcp Y (ferromagnetic in r²SCAN, unlike the real metal; the moments lower that metal by about 40 meV per Y atom), fcc Pt and fcc Al.", "Our list of phases has no other structure of this formula, so none was compared."], "values": {"formation_energy_eV_per_atom": -1.156, "energy_above_hull_meV_per_atom": 0, "cohesive_energy_eV_per_atom": 6.26, "band_gap_eV": 0.0, "states_at_fermi_level_per_eV_per_atom": 0.44, "unenhanced_sommerfeld_coefficient_mJ_per_K2_per_mol_of_atoms": 1.03, "density_g_per_cm3": 14.11, "volume_Å3_per_atom": 17.99, "magnetic_order": "none", "formation_energy_with_spin_orbit_eV_per_atom": -1.116, "band_gap_with_spin_orbit_eV": 0.0, "states_at_fermi_level_with_spin_orbit_per_eV_per_atom": 0.45, "dimensions_of_bonding": 3, "is_polar": false, "nearest_neighbours_Å": {"Pt–Al": 2.47, "Y–Pt": 2.96}, "neighbours": {"Y": "11 Pt (9 at 2.96 to 3.12 and 2 at 3.69 Å), 3 Al (1 at 3.30 and 2 at 3.32 Å) and 3 Y (2 at 3.61 and 1 at 3.62 Å)", "Pt1": "1 Al at 2.47 Å, 7 Pt (2 at 2.72, 4 at 2.83 and 1 at 2.89 Å) and 3 Y (2 at 2.97 and 1 at 3.12 Å)", "Pt2": "1 Al at 2.49 Å, 6 Pt at 2.71 to 2.87 Å and 4 Y (2 at 2.96, 1 at 3.12 and 1 at 3.69 Å)", "Al": "6 Pt (2 at 2.47 and 4 at 2.49 Å) and 6 Y (2 at 3.30 and 4 at 3.32 Å) [icosahedron]"}, "lowest_mixture_of_other_formulas": [{"formula": "YPt5Al2", "space_group": "I4/mmm", "share_of_atoms": 0.444, "formation_energy_eV_per_atom": -1.141, "structure_is_by_analogy": true}, {"formula": "YPt2", "space_group": "Cmcm", "share_of_atoms": 0.333, "formation_energy_eV_per_atom": -1.216, "structure_is_from": "our own calculations"}, {"formula": "YPt3", "space_group": "Pm-3m", "share_of_atoms": 0.222, "formation_energy_eV_per_atom": -1.057, "structure_is_from": "the Materials Project"}], "energy_above_that_mixture_meV_per_atom": -8}, "structure": {"cell": {"a": 9.598, "b": 5.577, "c": 6.238, "beta": 104.15}, "sites": [["Y", "4i", 0.3546, 0, 0.1374], ["Pt", "4i", 0.12, 0, 0.6924], ["Pt", "8j", 0.1337, 0.2574, 0.3079], ["Al", "2a", 0, 0, 0]], "relaxed_in": "r²SCAN", "before_relaxation": {"source": "a calculated one from the Alexandria database", "space_group": "C2/m", "cell": {"a": 9.666, "b": 5.622, "c": 6.265, "beta": 104.06}, "sites": [["Y", "4i", 0.3539, 0, 0.1376], ["Pt", "4i", 0.1214, 0, 0.6937], ["Pt", "8j", 0.1324, 0.2578, 0.3087], ["Al", "2a", 0, 0, 0]]}}, "notes_on_the_results": {"notes": ["The YPt₂ in the mixture lies 45 meV per atom below a measured form, which is in space group Fd-3m (COD 2310882).", "The relaxed crystal is itself among the listed phases, one from Alexandria.", "No lower state came from starting with parallel spins."]}, "run_times": {"relaxation_and_ground_state": ["The learned potential PET-MAD, first guess at the structure, which DFT may not use (9 atoms): 17 s on 4 vCPUs (Intel Xeon).", "Our DFT code, r²SCAN single point, 2 runs (9 atoms): 11 s (240 k-points, light settings) and 23 s (4×4×4 k-mesh, spin-polarised) on 4 vCPUs (Intel Xeon).", "Our DFT code, r²SCAN single point, 3 runs (9 atoms): from 6 s (240 k-points, spin-polarised, light settings) to 9 s (540 k-points) on 16 vCPUs (AMD EPYC), summing to 23 s.", "Our DFT code, r²SCAN relaxation (9 atoms, 245 k-points, 6 steps): 11 s on 16 vCPUs (AMD EPYC).", "Our DFT code, r²SCAN single point with band energies (9 atoms, 294 k-points, bands at 375 k-points): 11 s on 16 vCPUs (AMD EPYC).", "Our DFT code, r²SCAN single point with density of states (9 atoms, 135 k-points, 1,080-point k-mesh for the density of states): 8 s on 16 vCPUs (AMD EPYC).", "Our DFT code, r²SCAN+SOC single point with density of states (9 atoms, 135 k-points, 1,080-point k-mesh for the density of states): 28 s on 16 vCPUs (AMD EPYC).", "Together these used 25 vCPU-minutes."]}}